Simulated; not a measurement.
{"formula": "LiTl2PaTe4", "space_group": "P2/m", "property": "refractive index and optical absorption", "method": {"name": "r²SCAN+rVV10 by independent particles, moved to HSE06's gap, without excitons, local fields, phonons or spin–orbit coupling", "program": "dft", "known_error": "In our tests on 54 crystals with direct gaps over 1.2 eV, it missed the refractive index measured below the gap by 3% on average, while Abbe numbers were about a quarter too high, and absorption near the edge was often only half the measured."}, "notes": ["The onsets share the error of HSE06's gap. In our three tests on gaps that end in an empty f level, HSE06 without spin–orbit coupling lay 0 to 1.1 eV above the measured optical gap.", "Coordinates of k are in the reciprocal axes of the conventional cell.", "The remaining notes are on the crystal's structure and ground state.", "Few compounds of Pa have been made, so a missing competing phase is likelier than usual.", "The ground state's two gaps alone don't show whether spin–orbit coupling has inverted the bands.", "With spin–orbit coupling a gap in r²SCAN+rVV10 is usually too narrow, unless the bands are inverted, so it needn't be nearer the real one than the gap without."], "caution": "Some of these results are doubtful; see the notes after them.", "structure": {"cell": {"a": 7.358, "b": 4.447, "c": 8.412, "beta": 107.2}, "sites": [["Li", "1a", 0, 0, 0], ["Tl", "1f", 0, 0.5, 0.5], ["Tl", "1g", 0.5, 0, 0.5], ["Pa", "1e", 0.5, 0.5, 0], ["Te", "2m", 0.2631, 0, 0.7887], ["Te", "2n", 0.2477, 0.5, 0.2107]], "relaxed_in": "r²SCAN+rVV10", "starting_structure": "a calculated one from the Alexandria database"}, "values": {"refractive_index_at_long_wavelengths": 3.12, "electronic_permittivity": 9.73, "refractive_index_at_589_nm": 3.87, "refractive_index_at_589_nm_by_polarisation": {"at 46° from a": 3.6, "along b": 3.86, "at 28° from c": 4.14}, "birefringence_at_long_wavelengths": 0.385, "birefringence_at_589_nm": 0.542, "abbe_number": null, "onset_of_direct_absorption_at_1_per_μm_eV": 1.6, "onset_above_band_gap_eV": 0.66, "onset_of_direct_absorption_at_10_per_μm_eV": 2.12, "direct_absorption_at_589_nm_per_μm": 9.5, "efficiency_of_an_ideal_solar_cell_0.5_μm_thick_by_direct_absorption_percent": 15.7}, "ground_state": {"method": "r²SCAN+rVV10", "program": "dft", "energy_above_hull_meV_per_atom": 12, "magnetic_order": "none"}, "notes_on_the_results": {"notes": ["Every transition is moved up by 0.63 eV, which makes the least direct gap 1.34 eV, as in HSE06. The band gap in HSE06 is 0.94 eV, and without phonons nothing is absorbed between the two.", "The transition across r²SCAN+rVV10's least direct gap, at the zone-boundary point k = (0, 0, 0.5), is forbidden or nearly so: its Kane energy 2|p|²/m is under 0.01 eV. The first transition at that point whose mean Kane energy is 1 eV or more lies 2.18 eV higher.", "Some polarisation reaches 1 per μm at 1.55 eV, and at 1.64 eV all of them do, a spread of 0.09 eV. The first polarisation lies along b and the last at 38° from a, 90° apart.", "Up to 8 eV, the mean ε₂, smoothed by 0.1 eV, has peaks of 8.9 at 2.9 eV, 14 at 3.6 eV and 14 at 5.3 eV.", "Light of 589 nm lies above the direct gap, so the index there is the real part of a complex one, which we haven't tested and which can change fast with the wavelength. The mean index rises by 0.0389 from 656 to 486 nm, for an Abbe number of 73.8, which doesn't count, since the crystal absorbs at or near those wavelengths.", "Sunlight (AM1.5G) offers 51.4 mA/cm² above the band gap of 0.94 eV, of which a film 500 nm thick on a mirror, with no reflection at its front, absorbs 26.9 by direct transitions. With only the radiative loss of a perfect absorber with that gap, a film's efficiency would be 15.7%. With so indirect a gap a real film also absorbs with a phonon's help, as silicon does, and could be far more efficient.", "If p, d or f levels of Tl, Pa and Te form a band edge, spin–orbit coupling mixes them, which can brighten a weak or forbidden transition, though not one that parity forbids, and can shrink the spread between polarisations. r²SCAN+rVV10 misplaces the f levels of Pa, so the transitions from or to them are unreliable.", "Spin–orbit coupling, which is left out, narrows the least direct gap by 0.08 eV, and may move the onsets by as much.", "The remaining notes are on the crystal's structure and ground state.", "In r²SCAN+rVV10, a gap as narrow as this crystal's is often half the real one, or less."]}, "run_times": {"this_property": ["HSE06 single point with band energies (8 atoms, 72 k-points, bands at 7 k-points): 4.7 min on 16 vCPUs (Intel Xeon).", "HSE06 single point (8 atoms, 72 k-points): 1.9 min on 16 vCPUs (Intel Xeon).", "r²SCAN+rVV10 single point with independent-particle optics (8 atoms, 140 k-points, 70-point k-mesh for the optics, 111 bands, k·p interpolation between the k-points): 2.0 min on 4 vCPUs (Intel Xeon).", "r²SCAN+rVV10 single point with independent-particle optics (8 atoms, 140 k-points, 1 k-point for the optics, 26 empty bands): 80 s on 4 vCPUs (Intel Xeon).", "Together these used 2.0 vCPU-hours."]}}